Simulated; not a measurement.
{"formula": "BaP", "space_group": "P-62m", "property": "large polarons", "method": {"name": "r²SCAN+rVV10, by Fröhlich's model and Feynman's solution of it, from the band masses, the Born charges and the vibrations at Γ, with the response to a field in r²SCAN", "program": "dft", "known_error": "In our tests on six simple semiconductors and halides, the electrons' coupling lay within 20% of the value that follows from measurements in five (listed by Devreese, arXiv:cond-mat/0004497) and was half of it in CuCl (whose measured phonon we took from memory), and holes, edges of d or f bands and compounds of Pb, Bi or Po weren't tested."}, "notes": ["Masses are in electron masses, at the polar phonons' energy from each band edge, and α is the Fröhlich coupling. The model leaves out short-range forces, which can trap a carrier whatever its α."], "caution": "Some of these results are doubtful; see the notes after them.", "values": {"electron_frohlich_coupling": 1.01, "electron_polaron_binding_meV": 27, "electron_polaron_mass_m_e": 0.48, "hole_frohlich_coupling": null, "hole_polaron_binding_meV": null, "hole_polaron_mass_m_e": null, "mean_longitudinal_polar_phonon_meV": 26}, "structure": {"cell": {"a": 8.471, "c": 6.382}, "sites": [["Ba", "3f", 0.3006, 0, 0], ["Ba", "3g", 0.6375, 0, 0.5], ["P", "2e", 0, 0, 0.3252], ["P", "4h", "1/3", "2/3", 0.1799]], "relaxed_in": "r²SCAN+rVV10", "starting_structure": "a calculated one from the Open Quantum Materials Database"}, "ground_state": {"method": "r²SCAN+rVV10", "program": "dft", "energy_above_hull_meV_per_atom": 3, "magnetic_order": "none"}, "notes_on_the_results": {"notes": ["ε∞ is 7.14 and ε₀ is 13.8, and 1/ε∞ − 1/ε₀, as a mean over directions, is 0.0665. The longitudinal polar modes that screen most lie between 18 and 30 meV.", "Electrons, at A: the conductivity mass is 0.38, and α uses ⟨√m⟩² = 0.45. Summed over the polar modes, α is 1.01, and with a mean phonon of 26 meV the length √(ħ/2mω) is 18.0 Å. The polaron is bound by 27.1 meV, and its mass is 0.48. With the band's anisotropy, the coupling is taken to add to the polaron's mass as α = 1.22 would in a round band. By direction and band, the masses run from about 0.19 to 0.78 or more, so one mass stands for them only roughly.", "Holes, at A: the conductivity mass is 1.3, and α uses ⟨√m⟩² = 1.3, over 2 bands. Summed over the polar modes, α is 1.72, and with a mean phonon of 26 meV the length √(ħ/2mω) is 10.7 Å. The polaron is bound by 46.1 meV, and its mass is 1.8. The bands' mixing, which is left out, would make the polaron heavier. None of these numbers for the holes counts as a value, since in r²SCAN+rVV10 another valley at Γ, or a flat stretch of the band, lies within 0.05 eV of their edge, and the model leaves that out.", "With so narrow a calculated gap, ε∞ and a light band's mass can be far off, and the polarons' values with them.", "The remaining notes are on the crystal's structure and ground state.", "At its size, the gap in r²SCAN+rVV10 is typically 20 to 40% too narrow, by our tests, and can be under half the real one."]}, "run_times": {"this_property": ["r²SCAN+rVV10 finite-difference Γ-point phonons with their ground state (12 atoms, 80 k-points): 59 s on 16 vCPUs (AMD EPYC).", "r²SCAN DFPT permittivity and Born charges with their ground state (12 atoms, 80 k-points, further k-points of its own for the field's response): 26 s on 16 vCPUs (AMD EPYC).", "r²SCAN+rVV10 single point with band energies, 4 runs (12 atoms, 80 k-points): from 8 s (bands at 32 k-points) to 12 s (bands at 51 k-points) on 16 vCPUs (AMD EPYC), summing to 42 s.", "Together these used 34 vCPU-minutes."]}}